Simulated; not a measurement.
{"formula": "Cu5Mn2O2(PO4)4", "space_group": "C2", "property": "orbital make-up of the electronic states", "method": {"name": "r²SCAN+U (U = 3 eV on Cu and 1.7 eV on Mn), with Löwdin's projections of the states", "program": "our DFT code", "known_error": "In our tests on eleven compounds of Cr to Ni, VASP's U, which acts on other orbitals than our DFT code's, gave the d states 1 to 9 points more of the valence edge, in one made the lowest empty state another band's, and moved the d states' centre up by up to 0.4 eV and the anion's p down by up to 0.6 in the five where those were compared, while another choice of orbitals often changes a share by 10 to 60% of itself."}, "notes": ["Our DFT code projects the states on free atoms' orbitals, made orthogonal by Löwdin's method, and our own script averages over energy, so counts and shares are approximate.", "A shell's centre is the mean energy of the middle 80% of its filled states, over all its element's atoms, and its marks are the means around their 10% and 90% points. Its count includes its share of the bonds, so a formally empty shell has one too.", "What a shell has below the lowest energy that is counted, as in the 2s bands of N, O and F, is left out, so its count can be short.", "Energies are from the valence-band top, and states are counted down to −12 eV. A shell may have gaps between its marks, so its centre is a mean and needn't be a level. Weight in a distant band can pull a mark far out, and the centre too.", "The U lowers the filled states of the shell that it acts on and raises the empty ones, so these figures depend on its size.", "The shares of the highest filled and the lowest empty state are means over any states that are degenerate with them. Those within 0.3 eV can differ, since a flatter band nearby can outweigh that state.", "The rest of the states lies in shells that aren't named, such as most elements' outer s, or in no orbital, as between the atoms. Most metals' empty p shells aren't projected on, so their neighbours' counts and shares take in part of that weight.", "The remaining notes are on the crystal's structure and ground state.", "In our tests on ten oxides and oxychlorides of divalent Cu, the gap in r²SCAN with a U missed measured ones by 0.4 eV on average, and was from 1.0 too narrow to 0.4 too wide.", "r²SCAN+U can choose the wrong magnetic order, or give one to a crystal that really has none.", "Where Cu is beyond divalent, the gap and the moments can be false: r²SCAN with a U gave both to LaCuO₃, whose films are paramagnetic metals (Wang et al., arXiv:2504.07369, 2025)."], "caution": "The crystal's structure or ground state is in some doubt; see the notes after the results.", "values": {"filled_shells": {"Cu 3d": {"electrons_per_atom": 9.2, "centre_eV": -3.9, "lower_mark_eV": -6.2, "upper_mark_eV": -2.1}, "Mn 3d": {"electrons_per_atom": 4.9, "centre_eV": -3.6, "lower_mark_eV": -6.5, "upper_mark_eV": -0.8}, "P 3p": {"electrons_per_atom": 1.0, "centre_eV": -5.95, "lower_mark_eV": -7.4, "upper_mark_eV": -2.9}, "O 2p": {"electrons_per_atom": 5.1, "centre_eV": -3.79, "lower_mark_eV": -7.4, "upper_mark_eV": -1.2}}, "shares_within_0.3_eV_of_the_valence_band_top_percent": {"O 2p": 48, "Mn 3d": 42, "Cu 3d": 3, "P 3p": 1, "the rest": 6}, "shares_within_0.3_eV_of_the_conduction_band_bottom_percent": {"Cu 3d": 72, "O 2p": 19, "P 3p": 1, "Mn 3d": 1, "the rest": 8}, "shares_of_the_highest_filled_state_percent": {"O 2p": 54, "Mn 3d": 38, "Cu 3d": 2, "the rest": 5}, "shares_of_the_lowest_empty_state_percent": {"Cu 3d": 73, "O 2p": 17, "P 3p": 1, "Mn 3d": 1, "the rest": 8}}, "structure": {"cell": {"a": 12.81, "b": 6.713, "c": 8.181, "beta": 111.75}, "sites": [["Cu", "2a", 0, 0, 0], ["Cu", "4c", 0.1227, 0.6798, 0.7601], ["Cu", "4c", 0.1253, 0.1632, 0.7619], ["Mn", "4c", 0.104, 0.425, 0.4591], ["P", "4c", 0.1284, 0.9293, 0.4163], ["P", "4c", 0.1599, 0.4202, 0.0886], ["O", "4c", 0.0277, 0.9392, 0.2374], ["O", "4c", 0.0601, 0.4227, 0.6599], ["O", "4c", 0.1141, 0.7423, 0.5149], ["O", "4c", 0.1166, 0.2223, 0.9876], ["O", "4c", 0.117, 0.609, 0.9828], ["O", "4c", 0.1199, 0.1118, 0.5248], ["O", "4c", 0.1289, 0.4169, 0.2497], ["O", "4c", 0.2092, 0.9179, 0.8555], ["O", "4c", 0.2374, 0.9287, 0.3812]], "relaxed_in": "r²SCAN+U (U = 3 eV on Cu and 1.7 eV on Mn)", "starting_structure": "a guess, made by putting other elements into another crystal's structure, and relaxing or resizing it with learned potentials"}, "ground_state": {"method": "r²SCAN+U", "program": "our DFT code", "energy_above_hull_meV_per_atom": 2, "magnetic_order": "antiferromagnetic"}, "notes_on_the_results": {"notes": ["The remaining notes are on the crystal's structure and ground state.", "The crystal's relaxation began in space group C2/m with 29 atoms in the primitive cell, and didn't keep that symmetry.", "In rougher runs, whose k-points may differ, another magnetic order has nearly the lowest one's energy, and a gap in r²SCAN+U that is about 0.4 eV narrower.", "The electrons with a U may settle in several states, and this is the lowest that a search found in this cell."]}, "run_times": {"this_property": ["Our DFT code, r²SCAN+U single point with density of states (58 atoms, 60 k-points, 320-point k-mesh for the density of states, spin-polarised): 32 min on 16 vCPUs (AMD EPYC)."]}}